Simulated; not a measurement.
{"formula": "V2GeC", "space_group": "P6_3/mmc", "property": "the optical frequencies, with the atoms that move in each", "method": {"name": "lattice dynamics at Γ, starting from the crystal as relaxed in HSE06", "program": "our DFT code", "run_in": "HSE06", "as_run": ["Our DFT code calculated the vibrations at Γ from displacements in HSE06, for the relaxed crystal, in its magnetic order. No second code here has checked a metal's vibrations in a hybrid."], "in_general": "The harmonic frequencies at the zone centre of the primitive cell are calculated in the ground state's own method and magnetic order, for a metal or an insulator. They leave out the longitudinal shift, anharmonicity and the rest of the zone, so they can't show that a crystal is stable. Against 15 or more crystals' measurements, r²SCAN's and HSE06's highest frequency was typically 2 or 3% off, more if soft. Our DFT code gives the force constants, or VASP the forces on displaced atoms, from which our own scripts take them. The scripts impose the crystal's symmetry and the acoustic sum rule, and find the modes."}, "structure": {"cell": {"a": 2.992, "c": 11.83}, "sites": [["V", "4f", "1/3", "2/3", 0.5894], ["Ge", "2c", "1/3", "2/3", 0.25], ["C", "2a", 0, 0, 0]], "relaxed_in": "HSE06", "starting_structure": "a calculated one from the Materials Project"}, "values": {"lowest_optical_vibration_at_Γ_in_cm⁻¹": 129, "highest_vibration_at_Γ_without_the_longitudinal_shift_in_cm⁻¹": 674}, "notes_on_the_results": {"notes": ["Our DFT code calculated the vibrations at Γ from displacements in HSE06, for the relaxed crystal, in its magnetic order. No second code here has checked a metal's vibrations in a hybrid.", "Optical vibrations at Γ in cm⁻¹, each with the element that has the largest share of its kinetic energy: 129 (×2, 94% Ge), 138 (×2, 91% V), 179 (91% V), 180 (×2, 61% Ge), 208 (88% Ge), 272 (×2, 100% V), 278 (×2, 94% V), 300 (61% Ge), 308 (100% V), 338 (88% V), 668 (×2, 91% C), 670 (×2, 91% C), 670 (91% C), 674 (90% C).", "Each element's frequency in cm⁻¹, if one of its atoms moved in every primitive cell, all in step, with the other atoms held, as a root mean square over sites and directions: V 269, Ge 177 and C 639. That leaves out the forces between an atom and its own copies, the nearest 3.0 Å away, so an atom that moved alone could be far faster. The root mean square of all the frequencies at Γ, with the three acoustic ones as zero, is 382 cm⁻¹."]}, "run_times": {"this_calculation": ["Our DFT code, HSE06 finite-difference Γ-point phonons with their ground state (8 atoms, 1,445 k-points, spin-polarised): 33 min on 32 vCPUs (AMD EPYC).", "Our DFT code, r²SCAN single point with band energies (8 atoms, 676 k-points, bands at 216 k-points): 9 s on 4 vCPUs (AMD EPYC).", "Together these used 17 vCPU-hours."]}}